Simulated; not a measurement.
{"formula": "Y3Cu4B4C3", "space_group": "I4/mmm", "property": "optical response and colour of a metal", "method": {"name": "r²SCAN", "program": "dft", "known_error": "In our tests on 21 metals, its reflectance near 633 nm missed the measured one by 4 percentage points in the median, but by 19 to 28 in copper, TiN and AuAl₂, and in an earlier test by 38 in VN."}, "notes": ["The spectrum is that of independent particles, without local fields or spin–orbit coupling. The free electrons' damping isn't calculated, but taken as 0.1 eV. The transitions between bands are smeared by 0.1 eV, and their lifetimes, which would smooth peaks and dips, are left out.", "A reflectance is a flat surface's at normal incidence, and the colour is that of its mirror reflection in daylight. They and ε are means over polarisations. The film is free-standing and has that mean ε, and the sunlight is AM1.5G. The sphere is far smaller than the wavelength, and a value for a range is a mean over photon energy.", "r²SCAN puts the filled d bands of Cu too high, so any transitions from them begin too low, in a true metal by some tenths of an eV.", "The lowest plasmon is taken as the first energy at which ε₁ rises through zero with an ε₂ under 2, or under 5 if that zero is sharp. The strongest peak of energy loss can lie far higher. Over 8 eV ε₁ often grazes zero, so the plasmon can be many eV wide, and another zero could have counted. Its energy hasn't been tested against measurement."], "structure": {"cell": {"a": 3.557, "c": 26.771}, "sites": [["Y", "2a", 0, 0, 0], ["Y", "4e", 0, 0, 0.2978], ["Cu", "8g", 0, 0.5, 0.1015], ["B", "4e", 0, 0, 0.1529], ["B", "4e", 0, 0, 0.4455], ["C", "2b", 0, 0, 0.5], ["C", "4e", 0, 0, 0.207]], "relaxed_in": "r²SCAN", "starting_structure": "a calculated one from the Open Quantum Materials Database"}, "values": {"unscreened_plasma_energy_of_free_electrons_eV": 4.28, "least_unscreened_plasma_energy_over_polarisations_eV": 2.66, "polarisation_of_plasmon_and_onset": "across c", "lowest_plasmon_eV": 17.52, "interband_onset_eV": null, "reflectance_percent": {"450 nm": 39, "550 nm": 42, "633 nm": 43, "650 nm": 45}, "permittivity_at_633_nm": {"ε1": 0.02, "ε2": 12}, "interband_ε2": {"0.5 eV": 30, "0.75 eV": 29, "1 eV": 12, "1.25 eV": 12, "1.5 eV": 13, "2 eV": 11, "3 eV": 10, "5 eV": 5.8}, "colour_CIELAB": {"L*": 70, "a*": -1, "b*": 2, "C*": 2}, "sunlight_absorbed_by_an_opaque_piece_percent": 48, "daylight_through_a_10_nm_film_percent": 36, "width_of_hyperbolic_range_eV": 0.0, "absorption_of_a_small_sphere_in_water_um2_per_um3": {"400 to 700 nm": 19, "700 to 1350 nm": 10}, "mean_interband_ε2_from_800_to_2500_nm": 18}, "ground_state": {"method": "r²SCAN", "program": "dft", "energy_above_hull_meV_per_atom": 47, "magnetic_order": "none"}, "notes_on_the_results": {"notes": ["The free electrons' plasma energy is 4.28 eV (4.9 across c and 2.7 along c). The plasmon is given for light polarised across c, where the crystal conducts best. That polarisation's ε₁ first rises through zero at 1.94 eV, but with an ε₂ of 7.6 that is too damped to count as a plasmon. The lowest zero that is sharp, or has little loss, is the plasmon at 17.52 eV.", "Up to 8 eV, the mean ε₂ of the transitions between bands has a local peak of 15 at 1.7 eV. For light polarised across c, the ε₂ of the transitions between bands is already over 1 at 0.3 eV, the lowest energy that is looked at, so no onset is given. A clear window, in which it stays under 1 just above the plasmon, is looked for only where the plasmon lies under 5 eV.", "At 633 nm, by axis, ε is 0.18 + 7.4i across c and −0.29 + 21i along c. Depending on the polarisation, it reflects 37% across c and 54% along c, a contrast of 18 points by the unrounded values.", "Between 0.5 and 5 eV, a small sphere of it in water absorbs with its most prominent peak at 1.96 eV, where its cross-section for each volume is 18 μm² per μm³ and ε is 0.20 + 7.4i for the polarisation that absorbs most. By 5 eV that cross-section has risen further, to 58. The sphere's plasmon needs ε₁ near −3.5 and a small ε₂.", "From 2.49 eV to 4.87 eV, ε₁ is negative for one polarisation and positive for another, and that is the widest of several such stretches. But to count as hyperbolic it has to be larger in size than ε₂ in both, and no such range is 0.05 eV wide. Within that stretch it comes nearest at 4.01 eV, where ε is 2.3 + 5.9i across c and −2.2 + 5.7i along c."]}, "run_times": {"this_property": ["r²SCAN single point with independent-particle optics (14 atoms, 400 k-points, 100-point k-mesh for the optics, 138 bands, k·p interpolation between the k-points): 1.8 min on 4 vCPUs (Intel Xeon)."]}}